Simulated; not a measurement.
{"formula": "V4O7", "space_group": "P-1", "property": "a calculation that gave no result", "of": "a magnetic insulator's quasiparticle gap, and each spin's band edges", "method": {"name": "spin-polarised G₀W₀, starting from the crystal as relaxed in r²SCAN+U (U = 1 eV on V)", "program": "VASP 6.6.1", "settings": {"start": "r²SCAN+U"}, "in_general": "One step of many-body perturbation theory corrects each spin's band edges, in the ground state's magnetic order. Multiplets and phonons are left out, as is spin–orbit coupling unless named. Against 15 magnets' measured, mostly optical gaps, G₀W₀ from r²SCAN missed by 0.35 eV on average. From HSE06 it was near for Mn²⁺, and otherwise 0.8–1.8 eV too wide. In one more, nearly gapless in r²SCAN, both were far too narrow. VASP calculates every self-energy. Our own scripts extrapolate its results in mesh and basis, carry the basis's effect from state to state by a fit, interpolate between k-points, and add spin–orbit shifts from r²SCAN+U, or else PBEsol+U."}, "notes": ["Its times may leave out other runs that it had begun."], "structure": {"cell": {"a": 5.553, "b": 6.854, "c": 6.966, "alpha": 63.31, "beta": 71.54, "gamma": 76.48}, "sites": [["V", "2i", 0.193, 0.0972, 0.2565], ["V", "2i", 0.1868, 0.102, 0.7542], ["V", "2i", 0.2754, 0.6319, 0.5925], ["V", "2i", 0.2776, 0.6259, 0.0893], ["O", "2i", 0.03, 0.1689, 0.0155], ["O", "2i", 0.0852, 0.4001, 0.2513], ["O", "2i", 0.1656, 0.7726, 0.302], ["O", "2i", 0.2008, 0.944, 0.5727], ["O", "2i", 0.3576, 0.3294, 0.5929], ["O", "2i", 0.4041, 0.525, 0.8496], ["O", "2i", 0.4528, 0.8902, 0.8708]], "relaxed_in": "r²SCAN+U (U = 1 eV on V)", "starting_structure": "a measured one from the Crystallography Open Database"}, "notes_on_the_results": {"notes": ["In VASP the d electrons didn't stay in the orbitals that they fill in the ground state."]}, "run_times": {"this_calculation": ["VASP, G₀W₀@r²SCAN+U quasiparticle energies with their ground state (22 atoms, 2 k-points, 608 bands, 100 eV screening cutoff, spin-polarised): 5.6 min on 16 vCPUs (AMD EPYC)."]}}